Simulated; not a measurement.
{"formula": "Mg2RhAu4", "space_group": "I4/mmm", "property": "Bader charges", "method": {"name": "r²SCAN, with Bader's analysis of the density", "program": "our DFT code", "known_error": "In our tests on over 100 crystals, our DFT code's and VASP's mean charges of an element differed by 0.01 e in the median, and by about 0.3 e at most, in perchlorates, where our DFT code's match a calculation with all the electrons."}, "notes": ["A Bader charge is not an oxidation state: in a salt it's usually smaller, and in an alloy it also counts how the atoms share the space.", "Our own script averages the atoms' charges, and gives any maximum of the density on a bond between two like atoms of a non-metal or metalloid to those atoms.", "Electrons between the atoms, as in an electride, count as an atom's unless the density has a maximum there.", "The values leave out spin–orbit coupling."], "structure": {"cell": {"a": 5.544, "c": 8.207}, "sites": [["Mg", "4c", 0, 0.5, 0], ["Rh", "2a", 0, 0, 0], ["Au", "8f", 0.25, 0.25, 0.25]], "relaxed_in": "r²SCAN", "starting_structure": "a calculated one from the Alexandria database"}, "values": {"mean_charges_e": {"Mg": 1.62, "Rh": -0.59, "Au": -0.66}, "mean_basin_volumes_Å3": {"Mg": 5.9, "Rh": 19.2, "Au": 23.8}}, "ground_state": {"method": "r²SCAN", "program": "our DFT code", "energy_above_hull_meV_per_atom": 31, "magnetic_order": "none"}, "run_times": {"this_property": ["Our DFT code, r²SCAN single point with Bader charges (7 atoms, 9×9×9 k-mesh): 19 s on 4 vCPUs (AMD EPYC)."]}}